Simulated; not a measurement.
{"series": "Scattering at NiSi(001), ending in Si that lies 0.59 Å above the next layer, of Ni, with roughness on the atoms' scale", "what_changes": "the roughness", "about": "These values are gathered from the members' own records, and the series may have further members that aren't given here. A pair of members is compared in the methods that have both. The methods disagree on it if two put it in opposite orders, each by more than any stated margin, and it's otherwise too close to tell if one is within that margin. Signs are counted likewise. A percentage is null where the mean size is within the margin. Agreement between methods doesn't show that they're right.", "quantities": [{"quantity": "drift_lost", "methods_and_checks": ["Plane-wave PAW DFT in the DFT code gave the probabilities with which the face reflects each Bloch state at the Fermi level of a half-infinite crystal into each other one. Boltzmann's equation then gave what that costs a current along the face, with the crystal's own band velocities and one mean free path for all states. Nothing is fitted. Structures were relaxed in r²SCAN (with rVV10 under a sheet), in cells about 1 nm wide, but for steps and ordered layers. A learned potential first relaxed any defects and roughness, and annealed or melted any cover that was laid at random, which may have ordered. All methods share those structures. Faces and their endings were chosen by their geometry, and not by their energies. drift_lost is 0 for a face that keeps every electron's velocity along it, and 1 for a diffuse one, and it passes 1 where electrons are turned back. One minus it is the specularity that gives a thick film the same resistivity under Fuchs' boundary condition on this crystal's own Fermi surface. That isn't the one that the free-electron formula would fit, nor the share that keeps its wavevector. The added resistivity times the thickness is for one such face on a film that is much thicker than the mean free path, and doesn't depend on that path. Both are means over the current's directions in the face, unless one is named. A point defect's cross-section is the rise in drift_lost over the flat bare face's, times the area for each defect. The atoms are frozen. Left out are roughness on scales beyond the cell, any conduction by surface states or by a covering layer itself, collisions while an electron lingers at the face, and a thin film's own quantised bands. This method missed its lab check. The main method differed from 14 measured rises in resistivity of thin single-crystal films, of 6 elemental metals, by a factor of 1.8 on average (all too low), with a guessed roughness or cover and the other face diffuse. In the one magnet it was over fourfold too low. It differed from 12 measured effects of covering or roughening a face by a factor of 2.0 on average, and on differences between one metal's covers did hardly better than predicting none. Nearly all of those measurements are from one laboratory. No compound has a firm check. Earlier calculations of scattering at faces missed too. For adsorbates in eight small cells, a cutoff of 570 eV, a thicker slab and a denser self-consistent mesh each moved drift_lost by at most 1.5%, four times the summed k-points by at most 3% (but one bare face's by 7%), and a deeper and finer relaxation by at most 6%. Cells 1.5 times as wide moved it by at most 3% for four rough faces and by +13% for an oxidised one, and raised four lone adsorbates' cross-sections by 0 to 23%. A smearing of 0.2 eV can itself change a face's reflections. Quantum wave packets, in tight-binding models fitted to DFT, were run on wide unrelaxed films 4 to 10 nm thick, with a lifetime of 15 fs. Their rise over the bulk's resistivity was the following multiple of this model's for the same finite film: 1.07 to 1.4 for rough Cu(111) and Cu(100), 1.4 to 1.6 for rough Rh(111), 1.6 to 2.4 for rough Mo(100), 0.8 to 0.9 for flat Cu(111), 1.2 to 1.3 for flat Rh(111), and 1.6 to 1.9 for flat Mo(100). On flat Cu(100) they gave a rise of 2 to 4%, where this model gives under 0.5%."], "members": [{"member": "flat and bare", "note": "In this cell the flat bare face is reconstructed, with its outermost atoms 0.31 Å rms off the crystal's period. It may differ in another cell or when warm. Its own record has a further doubt.", "r²SCAN": 0.427, "PBEsol": 0.422, "LAK": 0.421}, {"member": "half of a further layer, on random sites", "note": "A whole layer of the conductor is 2.78 Å thick. In this cell the flat bare face is reconstructed, with its outermost atoms 0.31 Å rms off the crystal's period. It may differ in another cell or when warm. Its two samples' drift_lost differs by 0.10. Its own record has a further doubt.", "r²SCAN": 0.637, "PBEsol": 0.637, "LAK": 0.629}, {"member": "half of a further layer, as a strip between two straight steps", "note": "A whole layer of the conductor is 2.78 Å thick. Its steps are about 15.3 Å apart. In this cell the flat bare face is unreconstructed, though in a wider one it reconstructs, and its drift_lost in r²SCAN is then 0.43 at the Fermi level. Its own record has a further doubt.", "r²SCAN": 0.404, "PBEsol": 0.409, "LAK": 0.412}], "agreement": {"margin": 0.02, "all methods": {"on_each_member's_sign": {"agree": 3, "disagree": 0}, "on_each_pair's_order": {"agree": 2, "disagree": 0, "too_close_to_tell": 1}}, "PBEsol against r²SCAN": {"on_each_member's_sign": {"agree": 3, "disagree": 0}, "on_each_pair's_order": {"agree": 2, "disagree": 0, "too_close_to_tell": 1}, "mean_difference": 0.0, "mean_absolute_difference_as_percent_of_the_mean_size": 0.7, "mean_absolute_difference_in_changes_between_members_as_percent_of_their_mean_size": 4.3}, "LAK against r²SCAN": {"on_each_member's_sign": {"agree": 3, "disagree": 0}, "on_each_pair's_order": {"agree": 2, "disagree": 0, "too_close_to_tell": 1}, "mean_difference": -0.002, "mean_absolute_difference_as_percent_of_the_mean_size": 1.5, "mean_absolute_difference_in_changes_between_members_as_percent_of_their_mean_size": 6.9}}}]}